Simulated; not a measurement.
{"formula": "Rb2HgNbBr6", "space_group": "R-3m", "property": "magnetic ordering temperature, exchange couplings and magnons", "method": {"name": "r²SCAN+rVV10 fit to collinear orders' energies, with a classical Monte Carlo", "program": "The DFT code and UppASD 6.0.2", "known_error": "On insulators in our tests, it came within a quarter of the measured ordering temperature for 8 of 17, and was mostly too high."}, "notes": ["These values belong to the calculated collinear order, which may well not be the real one, and another order would have others.", "The couplings are from the energies of collinear orders, with the relaxed crystal held. 9 runs were made, in cells of up to 40 atoms. The k-meshes have 12 to 32 points. The order's distortion, which is averaged out of the structure, is left out of these runs too. It lowers the calculated order, so the model can understate that order's stability and its ordering temperature.", "The Curie–Weiss temperature is much rougher than an ordering temperature, and can have the wrong sign where couplings compete.", "With the same couplings, quantum spins S would have mean-field and Curie–Weiss temperatures (S + 1)/S times as large as these classical ones.", "An element's sites are numbered as they come in the structure.", "The values leave out spin–orbit coupling.", "The remaining notes are on the crystal's structure and ground state.", "Without a U, the gap in r²SCAN+rVV10 of a compound with moments on an open d shell can be several times too narrow.", "r²SCAN+rVV10 can choose the wrong magnetic order, or give one to a crystal that really has none."], "caution": "Some of these results are doubtful; see the notes after them.", "structure": {"cell": {"a": 7.367, "c": 53.195}, "sites": [["Rb", "6c", 0, 0, 0.1416], ["Rb", "6c", 0, 0, 0.3087], ["Hg", "6c", 0, 0, 0.4162], ["Nb", "3a", 0, 0, 0], ["Nb", "3b", 0, 0, 0.5], ["Br", "18h", 0.1639, 0.8361, 0.0284], ["Br", "18h", 0.1641, 0.8359, 0.4716]], "relaxed_in": "r²SCAN+rVV10", "starting_structure": "a calculated one from the Alexandria database"}, "values": {"curie_temperature_K": null}, "ground_state": {"method": "r²SCAN+rVV10", "program": "dft", "energy_above_hull_meV_per_atom": 113, "magnetic_order": "ferromagnetic", "kind_of_order_is_decided_in_this_method": false}, "notes_on_the_results": {"notes": ["Those differ slightly, which adds to the error of any difference between the runs, and can by itself fail a check.", "The fit is too poor for any of the figures below to be given as a value. Such a misfit comes from couplings of more than two spins, from orbitals that are filled differently in different orders, or from longer couplings than could be fitted.", "They are fitted to E = −Σ J e·e over pairs of unit vectors, so a positive J favours parallel spins. There are 3 couplings, out to 9.8 Å, which take in those of longer bonds. The fit misses the energies by 0.16 meV per spin, where those energies span 2.2 meV per spin. The spins are Nb1 1.0 and Nb2 1.0 μB, by the orders' net moments.", "The chief couplings in meV, each with the first atom's number of such neighbours: Nb1–Nb1 +0.40 (6 at 7.37 Å); Nb2–Nb2 +0.48 (6 at 7.37 Å); Nb1–Nb2 −0.11 (6 at 9.83 Å).", "All of one atom's couplings add up to: Nb1 +1.76, Nb2 +2.24 meV.", "Cooled in UppASD, the model ends in another collinear order, 0.63 meV per spin below this order. That gain is 38.7% of the cooled state's energy. In that state the Nb1–Nb2 pairs at 9.83 Å that are parallel in this order have a mean cosine of −1.00.", "In a classical Monte Carlo (UppASD) the cooled state orders at 9.4 K, against 13 K in mean field. That state isn't the collinear order that was calculated. The Curie–Weiss temperature is +7.8 K for these classical spins.", "The remaining notes are on the crystal's structure and ground state.", "The crystal's strongest bonds, judged by their lengths, formed layers before its relaxation, and now form a three-dimensional network.", "The magnetic order is undecided, since the lowest states are too close to rank with confidence. The spins lie 7.3 Å or more apart and hardly couple, so they would be paramagnetic at all but the lowest temperatures.", "A distortion to a lower symmetry strains the crystal by up to 2.4% and shifts atoms by up to 0.10 Å, which is averaged out in the structure that is given."]}, "run_times": {"this_property": ["r²SCAN+rVV10 single point, 8 runs (spin-polarised): from 8 s (20 atoms, 32 k-points) to 34 s (40 atoms, 15 k-points) on 16 vCPUs (AMD EPYC), summing to 3.0 min.", "r²SCAN+rVV10 single point (20 atoms, 32 k-points, spin-polarised): 76 s on 16 vCPUs (Intel Xeon).", "UppASD, classical Heisenberg Monte Carlo temperature scan with the model's ground state (2 spins and 12 couplings per cell, supercells of some thousands of spins): 29 s on 16 vCPUs (AMD EPYC).", "Together these used 77 vCPU-minutes."]}}